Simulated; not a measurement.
{"formula": "SrCu2GeS4", "space_group": "I-42m", "property": "electric field gradients and quadrupole couplings", "method": {"name": "r²SCAN", "program": "dft", "known_error": "In our tests on 74 crystals, 83 quadrupole couplings of various elements lay typically 10% from the measured ones, and within 25% four times in five, though small ones can be far off."}, "notes": ["The gradients are for atoms at rest. Vzz is the tensor's principal value of largest size. A coupling is the size of eQVzz/h, for the isotope's tabulated quadrupole moment Q (Stone, IAEA, INDC(NDS)-0833, 2021).", "The remaining notes are on the crystal's structure and ground state.", "r²SCAN puts Cu's and Ag's filled d levels too high, so such a compound's gap is typically 0.6 to 1.1 eV too narrow, and can close."], "values": {"sites": {"Sr": {"Vzz_1e21_V_per_m2": 2.76, "asymmetry": 0.0, "isotope": "87Sr", "quadrupole_coupling_size_MHz": 20.3, "highest_NQR_line_MHz": 3.39}, "Cu": {"Vzz_1e21_V_per_m2": 5.31, "asymmetry": 0.0, "Vzz_axis": "along c", "isotope": "63Cu", "quadrupole_coupling_size_MHz": 28.3, "highest_NQR_line_MHz": 14.1}, "Ge": {"Vzz_1e21_V_per_m2": 0.064, "asymmetry": 0.0, "isotope": "73Ge", "quadrupole_coupling_size_MHz": 0.302, "highest_NQR_line_MHz": 0.05}, "S": {"Vzz_1e21_V_per_m2": 12.2, "asymmetry": 0.71, "isotope": "33S", "quadrupole_coupling_size_MHz": 20.5, "highest_NQR_line_MHz": 11.1}}}, "structure": {"cell": {"a": 6.269, "c": 8.293}, "sites": [["Sr", "2a", 0, 0, 0], ["Cu", "4d", 0, 0.5, 0.25], ["Ge", "2b", 0, 0, 0.5], ["S", "8i", 0.201, 0.201, 0.3407]], "relaxed_in": "r²SCAN", "starting_structure": "a calculated one from the Materials Project"}, "ground_state": {"method": "r²SCAN", "program": "dft", "energy_above_hull_meV_per_atom": 48, "magnetic_order": "none"}, "notes_on_the_results": {"notes": ["By Löwdin's projections, Cu's d orbitals hold 9.82 electrons, and dxy + dx²−y² − (dxz + dyz)/2 − dz² is −0.04, with z along the axis of Vzz. These counts move charge from anions to cations, so they compare only between sites with like neighbours, and to about 0.03 electron. A positive imbalance makes Vzz more positive, but uneven p orbitals, which aren't counted, often outweigh it.", "The remaining notes are on the crystal's structure and ground state.", "The crystal lies 48 meV per atom above another structure of this formula, one from the Materials Project in space group P3_221."]}, "run_times": {"this_property": ["r²SCAN single point with electric field gradients (8 atoms, 6×6×6 k-mesh): 12 s on 4 vCPUs (Intel Xeon).", "r²SCAN single point (8 atoms, 6×6×6 k-mesh): 15 s on 4 vCPUs (Intel Xeon).", "Together these used 1.8 vCPU-minutes."]}}